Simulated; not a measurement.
{"formula": "Cu2Zn6Al", "space_group": "C2/m", "property": "Bader charges", "method": {"name": "r²SCAN, with Bader's analysis of the density", "program": "our DFT code", "known_error": "In our tests on over 100 crystals, our DFT code's and VASP's mean charges of an element differed by 0.01 e in the median, and by about 0.3 e at most, in perchlorates, where our DFT code's match a calculation with all the electrons."}, "notes": ["Sites are numbered by element in the order of the structure's list, and are given only where an element's atoms differ by 0.05 e or more.", "A Bader charge is not an oxidation state: in a salt it's usually smaller, and in an alloy it also counts how the atoms share the space.", "Our own script averages the atoms' charges, and gives any maximum of the density on a bond between two like atoms of a non-metal or metalloid to those atoms.", "Electrons between the atoms, as in an electride, count as an atom's unless the density has a maximum there."], "structure": {"cell": {"a": 11.685, "b": 2.682, "c": 8.106, "beta": 106.32}, "sites": [["Cu", "4i", 0.3373, 0, 0.7843], ["Zn", "4i", 0.0063, 0, 0.3356], ["Zn", "4i", 0.3274, 0, 0.4393], ["Zn", "4i", 0.3287, 0, 0.1166], ["Al", "2a", 0, 0, 0]], "relaxed_in": "r²SCAN", "starting_structure": "a calculated one from the Alexandria database"}, "values": {"mean_charges_e": {"Cu": -0.47, "Zn": -0.02, "Al": 1.04}, "charges_of_unlike_sites_e": {"Zn1": -0.05, "Zn2": 0.05, "Zn3": -0.05}, "mean_basin_volumes_Å3": {"Cu": 14.4, "Zn": 13.8, "Al": 10.3}}, "ground_state": {"method": "r²SCAN", "program": "our DFT code", "energy_above_hull_meV_per_atom": 72, "magnetic_order": "none"}, "run_times": {"this_property": ["Our DFT code, r²SCAN single point with Bader charges (9 atoms, 800 k-points): 14 s on 16 vCPUs (AMD EPYC)."]}}